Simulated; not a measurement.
{"formula": "NiRu3P8", "space_group": "P2/m", "property": "band gap", "method": {"name": "HSE06, without phonons or spin–orbit coupling", "program": "dft", "known_error": "In our tests HSE06 closed several narrow gaps, of up to 0.3 eV, and an optical one of 0.75 eV. A zero can also be false where the real crystal has a lower symmetry."}, "values": {"band_gap_eV": 0.0}, "structure": {"cell": {"a": 5.042, "b": 2.937, "c": 11.643, "beta": 90.08}, "sites": [["Ni", "1a", 0, 0, 0], ["Ru", "1c", 0, 0, 0.5], ["Ru", "2n", 0.4976, 0.5, 0.7544], ["P", "2m", 0.1623, 0, 0.1834], ["P", "2m", 0.1631, 0, 0.6887], ["P", "2n", 0.3265, 0.5, 0.9408], ["P", "2n", 0.3367, 0.5, 0.4358]], "relaxed_in": "r²SCAN", "starting_structure": "a calculated one, made by putting other elements into a structure from the Materials Project or the Crystallography Open Database and relaxing it with the learned potential PET-OMat"}, "ground_state": {"method": "r²SCAN", "program": "dft", "energy_above_hull_meV_per_atom": 40, "band_gap_eV": 0.0, "magnetic_order": "none"}, "run_times": {"this_property": ["HSE06 single point with band energies (12 atoms, 108 k-points, bands at 7 k-points): 3.4 min on 16 vCPUs (AMD EPYC)."]}}